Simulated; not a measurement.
{"formula": "Ni3Ir", "space_group": "Cmmm", "property": "electric field gradients and quadrupole couplings", "method": {"name": "r²SCAN", "program": "dft", "known_error": "In our tests on 74 crystals, none a known magnet or with a U, 83 quadrupole couplings lay typically 10% from the measured ones, but small ones can be far off, and in four salts with nearly degenerate d orbitals Fe's Mössbauer splittings were mostly 1.6 to 3 times too large."}, "notes": ["Spin–orbit coupling is left out, which can move the gradients at and beside Ir. In our tests it moved some heavy elements' by next to nothing, and Bi's in Bi₂Se₃ by over half.", "The gradients are those of the magnetic state, whose order, uneven filling of the orbitals or slight distortion can give a site a gradient or an asymmetry that the structure's symmetry forbids.", "The remaining notes are on the crystal's structure and ground state.", "r²SCAN can give a metal moments that are too large, or that the real one lacks, and can choose the wrong order."], "caution": "Some of these results are doubtful; see the notes after them.", "structure": {"cell": {"a": 5.099, "b": 7.168, "c": 2.56}, "sites": [["Ni", "2a", 0, 0, 0], ["Ni", "4f", 0.25, 0.25, 0.5], ["Ir", "2b", 0.5, 0, 0]], "relaxed_in": "r²SCAN", "starting_structure": "a calculated one from the Alexandria database"}, "values": {"sites": null}, "ground_state": {"method": "r²SCAN", "program": "dft", "energy_above_hull_meV_per_atom": 25, "magnetic_order": "ferromagnetic"}, "notes_on_the_results": {"notes": ["The gradients are for atoms at rest. Vzz is the tensor's principal value of largest size, in 10²¹ V/m², and η its asymmetry. C_Q is the size of eQVzz/h, for ¹⁹¹Ir, which has spin 3/2 and Q = +816 mb (Stone, IAEA, INDC(NDS)-0833, 2021). A site's number counts its element's sites in the structure's order. None is given as a value, since a gradient at Ir didn't settle.", "The gradient at Ir didn't settle, since its Vzz of about +1.27 changes by 0.49 on a coarser mesh of k-points.", "Vzz at other sites: Ni1 −4.36, Ni2 −0.84.", "At another element's site that isn't called unsure, a coarser mesh of k-points may change the gradient by up to a quarter, or by 0.04 × 10²¹ V/m² where it is small.", "The remaining notes are on the crystal's structure and ground state.", "Another structure of this formula, one from Alexandria in space group Pnma, lies 10 meV per atom below the crystal."]}, "run_times": {"this_property": ["r²SCAN single point with electric field gradients, 2 runs (4 atoms, spin-polarised, 800 eV cutoff): 2.8 min (8,192 k-points) and 6.0 min (21,296 k-points) on 16 vCPUs (AMD EPYC)."]}}